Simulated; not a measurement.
{"material": "amorphous C₅₂Si₂₆N₂₂ at 2.565 g/cm³", "family": "covalent amorphous films", "design": {"base": "C", "second": "Si", "second_percent": 26, "third": "N", "third_percent": 22, "fourth": null, "fourth_percent": 0, "packing": 84}, "nominal_atomic_percent": {"C": 52.0, "N": 22.0, "Si": 26.0}, "method": "One cell of this glass, which learned potentials quenched from the melt and DFT then relaxed. One cell's values scatter about the glass's. Springs hindered gas molecules from forming while it was hot, and where there is Si they also hinder any O from bonding to C or H. The density is an input. So fast a quench leaves far more dangling bonds than a real film has, and the composition may really crystallise or unmix. VASP then calculated the cells in r²SCAN+rVV10 at one k-point, without spin. A cell counts as relaxed if no force is over 0.15 eV/Å. A learned potential proposes how the ions follow a strain or a field, and directions in which it slides are pinned. That can leave one cell's modulus a fifth too high. The moduli are Voigt's averages, an upper bound. Neighbours are counted within 0.4 Å of the sum of their covalent radii but not across four-membered rings, and their means are over the atoms other than hydrogen. The mean bond length averages each kind of bond's median, and leaves out bonds to hydrogen. The formation energy is from the elements' crystals and molecules, whose runs had their own cutoff and k-meshes, with no correction. The electrons' responses are plain r²SCAN's. The spectrum is of independent electrons on a finer mesh, with the empty bands raised by HSE06's shift. The index is at 633 nm, from ε∞ in a finite field, with that spectrum's dispersion. A defect's absorption can pull a cell's index below √ε∞.", "check_against_measurements": {"summary": "Against measurements on deposited films, at their measured densities, this method's mean error, and its root-mean-square error in a change, were: Young's modulus 15% high and 31% (9 cases, and 4 with no value); index 31% high and 76% (10 cases, and 7 with no value); dielectric constant κ 4% low and 23% (13 cases, and 1 with no value). Over amorphous materials of all sorts, they were 1% high and 2% for 50 bond lengths, and 1% high and 13% for 53 coordination numbers. The index did no better than predicting no change. No formation energy or thermal conductivity was compared.", "properties": {"Young's modulus": {"bar": "missed, with an error in a change of 31%, against a bar of 22% and 143% for predicting no change", "least_change_taken_as_resolved": "37%"}, "dielectric constant κ": {"bar": "missed, with an error in a change of 23%, against a bar of 15% and 40% for predicting no change", "least_change_taken_as_resolved": "27%"}, "mean bond length": {"bar": "missed, with an error in a change of 2.7% among films, against a bar of 2% and 22% for predicting no change", "least_change_taken_as_resolved": "4%"}, "mean coordination number": {"bar": "missed, with an error in a change of 13% (15% among films), against a bar of 10% and 69% for predicting no change", "least_change_taken_as_resolved": "17%"}}, "failed": {"refractive index": "an error in a change of 76%, against a bar of 3.5% and 18% for predicting no change"}}, "atoms_in_the_cell": {"C": 52, "N": 22, "Si": 26}, "density_g_per_cm3": 2.565, "youngs_modulus_gpa": 227.589, "mean_coordination": 3.32, "mean_bond_length_angstrom": 1.659, "formation_energy_ev_per_atom": -0.038, "pressure_gpa": -0.815, "bulk_modulus_gpa": 162.92, "shear_modulus_gpa": 89.802, "hse06_gap_between_levels_at_gamma_ev": 0.215, "failures": ["It gave no response to a field. Its gap in r²SCAN is under 0.25 eV, which is too narrow for a finite field."], "structure_from_the_learned_potential": {"cubic_cell_side_angstrom": 10.249, "positions_angstrom": {"C": [[0.755, 2.639, 7.384], [3.078, 1.596, 7.676], [0.836, 10.121, 9.994], [3.285, 1.33, 6.314], [1.764, 7.481, 7.693], [8.928, 2.034, 5.559], [5.431, 0.992, 8.124], [1.586, 6.554, 6.643], [9.055, 9.006, 9.471], [9.797, 7.355, 4.535], [7.052, 7.359, 6.814], [6.146, 0.425, 0.153], [6.681, 9.778, 6.494], [9.677, 8.198, 8.498], [1.749, 5.84, 3.767], [7.445, 10.081, 0.619], [2.738, 0.217, 1.982], [5.54, 0.462, 6.812], [0.036, 4.154, 5.481], [8.986, 9.549, 5.552], [8.382, 1.407, 6.644], [9.696, 10.167, 9.949], [9.318, 8.22, 5.568], [7.813, 8.798, 10.03], [6.282, 8.377, 6.365], [7.844, 1.389, 9.084], [4.705, 0.726, 3.378], [9.107, 3.47, 5.348], [3.441, 8.25, 0.722], [8.559, 0.88, 0.116], [4.499, 7.295, 0.681], [3.824, 1.013, 9.989], [9.694, 2.868, 8.092], [1.853, 2.205, 8.184], [2.698, 8.382, 9.736], [3.363, 9.086, 2.035], [3.61, 8.273, 3.322], [7.987, 10.222, 6.385], [2.961, 7.638, 8.498], [4.834, 0.552, 0.646], [4.251, 0.206, 2.014], [8.584, 1.974, 7.99], [4.011, 8.869, 4.502], [0.784, 8.254, 8.441], [4.43, 0.014, 4.539], [4.453, 0.614, 5.923], [1.189, 3.463, 6.188], [1.419, 8.951, 9.508], [7.105, 7.608, 9.825], [4.278, 7.327, 8.009], [6.499, 0.967, 9.102], [4.12, 1.251, 8.633]], "N": [[3.756, 4.788, 10.023], [2.312, 2.852, 3.366], [7.538, 8.23, 2.998], [6.288, 5.209, 8.679], [7.606, 5.418, 3.611], [8.958, 5.162, 10.01], [1.793, 2.521, 9.543], [4.21, 3.282, 4.94], [8.812, 5.623, 7.403], [4.441, 6.216, 5.123], [6.389, 5.06, 1.094], [3.846, 5.134, 2.517], [8.804, 3.551, 1.868], [0.681, 1.741, 1.55], [1.286, 4.533, 1.211], [3.812, 4.561, 7.29], [1.219, 4.945, 8.689], [1.035, 1.017, 4.422], [6.615, 3.151, 3.509], [9.627, 6.341, 2.122], [8.812, 0.707, 2.914], [6.43, 4.476, 6.066]], "Si": [[5.375, 7.749, 9.441], [9.267, 1.877, 1.602], [4.712, 4.623, 5.795], [4.675, 5.532, 1.11], [3.507, 6.416, 3.676], [4.555, 5.334, 8.596], [0.609, 5.977, 5.209], [5.114, 2.491, 3.832], [7.463, 4.16, 4.75], [9.809, 4.875, 1.257], [7.869, 9.659, 2.376], [0.669, 7.163, 2.967], [2.218, 2.314, 5.073], [4.586, 7.719, 5.986], [9.731, 4.671, 8.557], [1.998, 1.12, 0.388], [7.314, 5.767, 10.006], [2.23, 4.424, 2.696], [9.615, 0.704, 4.491], [8.829, 7.353, 7.152], [2.101, 4.877, 7.187], [7.277, 4.263, 2.338], [8.43, 6.873, 3.3], [1.624, 1.354, 2.867], [2.063, 4.194, 9.97], [7.092, 5.555, 7.196]]}}, "structure_relaxed_by_dft": {"cubic_cell_side_angstrom": 10.249, "positions_angstrom": {"C": [[0.802, 2.675, 7.363], [3.073, 1.585, 7.691], [0.814, 10.117, 9.991], [3.284, 1.311, 6.325], [1.746, 7.508, 7.672], [8.933, 2.045, 5.58], [5.435, 1.01, 8.128], [1.591, 6.586, 6.607], [9.033, 9.0, 9.48], [9.758, 7.341, 4.505], [7.08, 7.366, 6.759], [6.142, 0.471, 0.169], [6.686, 9.794, 6.509], [9.662, 8.19, 8.514], [1.754, 5.846, 3.752], [7.426, 10.103, 0.632], [2.738, 0.193, 2.002], [5.55, 0.468, 6.822], [0.05, 4.152, 5.436], [8.984, 9.537, 5.568], [8.438, 1.39, 6.68], [9.673, 10.17, 9.942], [9.321, 8.212, 5.551], [7.788, 8.796, 10.045], [6.291, 8.401, 6.364], [7.856, 1.415, 9.107], [4.701, 0.709, 3.394], [9.121, 3.473, 5.317], [3.452, 8.25, 0.705], [8.554, 0.883, 0.134], [4.511, 7.294, 0.679], [3.822, 1.034, 10.005], [9.721, 2.882, 8.071], [1.857, 2.21, 8.176], [2.697, 8.386, 9.724], [3.372, 9.067, 2.025], [3.643, 8.269, 3.299], [8.006, 10.221, 6.399], [2.944, 7.663, 8.473], [4.827, 0.597, 0.669], [4.249, 0.225, 2.032], [8.63, 1.958, 8.004], [4.012, 8.853, 4.499], [0.771, 8.262, 8.436], [4.413, 10.246, 4.555], [4.44, 0.592, 5.943], [1.213, 3.51, 6.158], [1.417, 8.97, 9.486], [7.095, 7.595, 9.85], [4.267, 7.319, 7.983], [6.501, 0.999, 9.113], [4.119, 1.257, 8.637]], "N": [[3.751, 4.788, 10.032], [2.361, 2.833, 3.341], [7.491, 8.216, 2.946], [6.289, 5.219, 8.663], [7.587, 5.414, 3.607], [8.963, 5.134, 10.012], [1.74, 2.509, 9.566], [4.188, 3.272, 4.956], [8.819, 5.613, 7.398], [4.463, 6.202, 5.118], [6.393, 5.044, 1.078], [3.848, 5.134, 2.521], [8.796, 3.536, 1.875], [0.677, 1.712, 1.578], [1.282, 4.523, 1.215], [3.812, 4.576, 7.291], [1.232, 4.975, 8.687], [1.027, 1.06, 4.458], [6.601, 3.149, 3.507], [9.605, 6.324, 2.104], [8.804, 0.7, 2.936], [6.437, 4.435, 6.073]], "Si": [[5.372, 7.711, 9.421], [9.26, 1.864, 1.634], [4.72, 4.615, 5.804], [4.68, 5.529, 1.117], [3.525, 6.417, 3.674], [4.553, 5.341, 8.606], [0.597, 5.978, 5.202], [5.114, 2.464, 3.855], [7.466, 4.152, 4.748], [9.807, 4.845, 1.258], [7.832, 9.673, 2.395], [0.641, 7.106, 2.958], [2.305, 2.376, 5.083], [4.595, 7.715, 5.991], [9.742, 4.686, 8.562], [1.978, 1.106, 0.404], [7.326, 5.744, 9.993], [2.239, 4.413, 2.688], [9.616, 0.717, 4.51], [8.842, 7.354, 7.157], [2.104, 4.919, 7.172], [7.266, 4.254, 2.334], [8.392, 6.876, 3.284], [1.626, 1.337, 2.898], [2.058, 4.18, 9.964], [7.094, 5.566, 7.168]]}}, "run_times": ["melt and quenches on learned NEPs in LAMMPS, and an anneal on PET-MAD-S 1.6, 6 runs (100 atoms): 5,557 to 5,760 s each on 4 vCPUs (AMD EPYC).", "r²SCAN+rVV10 relaxation in VASP, 6 runs (100 atoms): 255 to 823 s each on 16 vCPUs (AMD EPYC, Intel Xeon).", "r²SCAN response to a field in VASP, with no result: 46 s on 16 vCPUs (AMD EPYC).", "r²SCAN+rVV10 elastic constants in VASP, 6 runs (100 atoms): 578 to 1,518 s each on 16 vCPUs (AMD EPYC, Intel Xeon).", "HSE06 levels in VASP, 4 runs (100 atoms): 63 to 508 s each on 16 vCPUs (AMD EPYC, Intel Xeon).", "r²SCAN optical spectrum in VASP, 4 runs (100 atoms): 386 to 500 s each on 16 vCPUs (AMD EPYC, Intel Xeon).", "r²SCAN response to a field in VASP, 3 runs (100 atoms): 1,387 to 2,911 s each on 16 vCPUs (AMD EPYC, Intel Xeon).", "r²SCAN+rVV10 force constants in VASP, 3 runs (100 atoms): 428 to 486 s each on 16 vCPUs (Intel Xeon)."]}